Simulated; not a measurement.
{"material": "ZrO2 with Ho on 12.5% of the cation sites and compensating vacancies on 3.12% of the O sites, stress-free", "series": ["ZrO2 with 4 X on cation sites and 2 anion vacancies, in a cell of 32 formula units, stress-free: the element X changes", "Fluorite oxides with 4 Ho on cation sites and 2 anion vacancies, in a cell of 32 formula units, stress-free: the host changes", "ZrO2 with 2n Ho on cation sites and n anion vacancies, in a cell of 32 formula units, stress-free: the number n changes"], "method": "Plane-wave PAW DFT in our DFT code, with static nuclei, in a neutral periodic cell of 32 formula units, Zr28Ho4O62. Structures were searched with the learned potential PET-MAD, which also proposed the steps, and relaxed on r²SCAN+rVV10's forces at the k-point (¼, ¼, ¼). Values in r²SCAN, PBEsol and LDA are each relaxed again in that functional, on its own lattice, and HSE06's are single points on the r²SCAN+rVV10 structures. Energies, gaps and charges are taken on four k-points that include Γ, after a search for lower electronic states, which also tries spin in the main method, and in the others if the gap is narrow. A gap is between the last filled and the first empty level there, a defect's included. The smooth cutoff is centred at 570 eV, or 510 eV in HSE06. The cell's edges are free and its angles held, but for the monoclinic phase's own. The polar phase's long axis is a, its polar and spacer layers alternate along b, and its polar axis is c. Space groups are those of the pure oxides. Each phase was tested for a plateau by relaxing its atoms further, towards 0.001 eV/Å, and then its cell if they moved, and any fall of over 0.5 meV per formula unit was kept. The cations are in one fixed quasi-random arrangement. The 4f shell of Ho is held in the core. Coordinations are Hoppe's effective ones, with their weighted bond lengths. PET-MAD tried each compensating vacancy or guest anion on each site in turn, separately in each stress-free phase. With several such vacancies that reaches only a few of their arrangements, so a phase's lowest one may lie several to tens of meV per formula unit under the one that is given. The search for the tetragonal phase leans against forms in which Hf and Zr lose their eighth bond, and of two searches for a sevenfold phase, one that keeps it whole is preferred to one that half collapses. Two cells' levels are lined up by the mean electrostatic potential at their O atoms. There is no vibrational, surface or interface energy.", "known_errors": ["The checks against measurements give mean differences, for r²SCAN+rVV10 unless another method is named. Our marks were set beforehand. A value's is in brackets, and changes between compositions or stresses have to be within 50% of their size, with 80% going the right way.", "The polar phase's lattice constants, against measured ones of HfO2 with Ce, Y or Zr and of ZrO2: 0.6% off on 16 values (mark 1%). This met our marks.", "The HSE06 gap, against a film of Hf0.5Zr0.5O2: 6% too high on 1 value (mark 10%). This met our marks.", "The tetragonal phase's energy over the monoclinic's at 0 K, against the heats of that change in hot HfO2 and ZrO2: 28% too high on 2 values (mark 30%); the change is 98% off. This missed our marks.", "Whether the dopants with which one lab found a high remanent polarisation (Y, La, Sr, Ba, Nd, Sm and Er) favour polar over monoclinic HfO2, at 6.25%, more than those with a low one (Al, Ga, In, Mg, Co and Ni): 42 of 42 pairs go the right way. This met our marks. The order within either group wasn't tested.", "Which way HfO2's phases move with more Y, Sr, Ba, Mg or Ce, against experiment: 5 of 6 go the right way. This met our marks. The wrong one is Mg's.", "Other dopants weren't checked, nor the effects of vacancies or strain.", "VASP's r²SCAN+rVV10 differs by 6% on 23 energies (of 36 meV per formula unit on average).", "In undoped crystals, on 33 energies (of 47 meV per formula unit on average), the differences from the RPA are 6% for r²SCAN+rVV10, 33% for r²SCAN, 13% for PBEsol, 35% for LDA and 50% for HSE06.", "A doped cell's stress-free phases are searched twice, the second time harder. So a lower form may remain.", "Another quasi-random arrangement of the dopants changed 84 energies between phases by 24% on average, and 28 meV per formula unit at most."], "doubts": ["Some of these results are doubtful; see the notes after them."], "energy_over_the_polar_phase_meV_per_formula_unit": {"monoclinic (P2₁/c)": {"r²SCAN+rVV10": -29.1, "r²SCAN": -42.3, "PBEsol": -42.8, "LDA": -31.5, "HSE06": -53.5, "methods_agree_on_the_sign": "yes"}, "antipolar orthorhombic (Pbca)": {"r²SCAN+rVV10": -18.3, "r²SCAN": -14.8, "PBEsol": -14.8, "LDA": -20.1, "HSE06": -12.8, "methods_agree_on_the_sign": "yes"}, "tetragonal (P4₂/nmc)": {"r²SCAN+rVV10": -52.8, "r²SCAN": -42.6, "PBEsol": -47.8, "LDA": -71.9, "HSE06": -41.7, "methods_agree_on_the_sign": "yes"}}, "lowest_of_these": {"r²SCAN+rVV10": "tetragonal", "r²SCAN": "tetragonal or monoclinic (within 2 meV)", "PBEsol": "tetragonal", "LDA": "tetragonal", "HSE06": "monoclinic"}, "r²SCAN+rVV10_over_the_polar_phase_in_two_other_quasi_random_arrangements_searched_once_meV_per_formula_unit": [{"monoclinic": -12.4, "antipolar": -17.5, "tetragonal": -48.4}, {"monoclinic": -12.1, "antipolar": 0.7, "tetragonal": -36.1}], "changes": {"from": "ZrO2, stress-free", "the monoclinic (P2₁/c) phase's energy over the polar phase's, in meV per formula unit": {"r²SCAN+rVV10": 5.1, "r²SCAN": 8.1, "PBEsol": 9.9, "LDA": 8.0, "HSE06": 9.2, "methods_agree_on_the_sign": "yes"}, "the antipolar orthorhombic (Pbca) phase's energy over the polar phase's, in meV per formula unit": {"r²SCAN+rVV10": -4.5, "r²SCAN": -4.8, "PBEsol": -3.6, "LDA": -6.9, "HSE06": -5.4, "methods_agree_on_the_sign": "yes"}, "the tetragonal (P4₂/nmc) phase's energy over the polar phase's, in meV per formula unit": {"r²SCAN+rVV10": -79.6, "r²SCAN": -73.0, "PBEsol": -73.8, "LDA": -82.0, "HSE06": -73.4, "methods_agree_on_the_sign": "yes"}, "the polar phase's gap, in eV": {"r²SCAN+rVV10": -0.54, "r²SCAN": -0.47, "PBEsol": -0.42, "LDA": -0.48, "HSE06": -0.57, "methods_agree_on_the_sign": "yes"}, "the polar phase's last filled and first empty levels, in eV": {"HSE06": [0.01, -0.56]}}, "phases": {"polar orthorhombic (Pca2₁)": {"search": "PET-MAD relaxed 283 starts, of which 222 kept this phase, and r²SCAN+rVV10 refined 18.", "r²SCAN+rVV10": {"a_b_c_A": [5.284, 5.1, 5.152], "volume_per_cation_site_A3": 34.71, "by_element": {"Ho": {"coordination": 6.8, "bond_A": 2.297, "bader_charge_e": 2.21}, "Zr": {"coordination": 6.5, "bond_A": 2.137, "bader_charge_e": 2.68}, "O": {"coordination": 3.3, "bond_A": 2.149, "bader_charge_e": -1.35}}, "mean_anion_shifts_from_fluorite_A": {"tetragonal_along_a": 0.315, "polar_along_c": 0.245, "antipolar_along_c": 0.237}, "rms_shift_from_the_pure_phase_A": 0.15}, "r²SCAN": {"a_b_c_A": [5.299, 5.112, 5.165]}, "PBEsol": {"a_b_c_A": [5.27, 5.09, 5.139]}, "LDA": {"a_b_c_A": [5.222, 5.054, 5.1]}, "gap_eV": {"r²SCAN+rVV10": 3.86, "r²SCAN": 3.93, "PBEsol": 3.45, "LDA": 3.42, "HSE06": 4.95}, "lowest_sites_found": [{"what": "anion vacancy", "bonded_sites": ["Zr", "Zr", "Zr"], "nearest_dopant_A": 3.5, "nearest_vacancy_A": 7.0}, {"what": "anion vacancy", "bonded_sites": ["Zr", "Zr", "Zr"], "nearest_dopant_A": 4.4, "nearest_vacancy_A": 7.0}]}, "monoclinic (P2₁/c)": {"search": "PET-MAD relaxed 171 starts, of which 170 kept this phase, and r²SCAN+rVV10 refined 18.", "r²SCAN+rVV10": {"a_b_c_A": [5.328, 5.177, 5.238], "angles_deg": [90.0, 90.0, 98.9], "volume_per_cation_site_A3": 35.69, "by_element": {"Ho": {"coordination": 6.6, "bond_A": 2.28, "bader_charge_e": 2.2}, "Zr": {"coordination": 6.5, "bond_A": 2.136, "bader_charge_e": 2.67}, "O": {"coordination": 3.4, "bond_A": 2.148, "bader_charge_e": -1.35}}}, "r²SCAN": {"a_b_c_A": [5.354, 5.197, 5.241], "angles_deg": [90.0, 90.0, 99.1]}, "PBEsol": {"a_b_c_A": [5.324, 5.174, 5.224], "angles_deg": [90.0, 90.0, 99.3]}, "LDA": {"a_b_c_A": [5.273, 5.133, 5.187], "angles_deg": [90.0, 90.0, 99.2]}, "gap_eV": {"r²SCAN+rVV10": 3.96, "r²SCAN": 4.0, "PBEsol": 3.51, "LDA": 3.48, "HSE06": 5.06}, "last_filled_and_first_empty_levels'_shifts_from_the_polar_phase_eV": {"HSE06": [-0.05, 0.05]}, "lowest_sites_found": [{"what": "anion vacancy", "bonded_sites": ["Ho", "Zr", "Zr"], "nearest_dopant_A": 2.1, "nearest_vacancy_A": 5.5}, {"what": "anion vacancy", "bonded_sites": ["Zr", "Zr", "Zr"], "nearest_dopant_A": 3.6, "nearest_vacancy_A": 5.5}]}, "antipolar orthorhombic (Pbca)": {"search": "PET-MAD relaxed 171 starts, of which 171 kept this phase, and r²SCAN+rVV10 refined 18.", "r²SCAN+rVV10": {"a_b_c_A": [5.273, 5.081, 5.143], "volume_per_cation_site_A3": 34.45, "by_element": {"Ho": {"coordination": 6.8, "bond_A": 2.289, "bader_charge_e": 2.21}, "Zr": {"coordination": 6.6, "bond_A": 2.141, "bader_charge_e": 2.68}, "O": {"coordination": 3.4, "bond_A": 2.153, "bader_charge_e": -1.35}}}, "r²SCAN": {"a_b_c_A": [5.285, 5.094, 5.157]}, "PBEsol": {"a_b_c_A": [5.26, 5.071, 5.131]}, "LDA": {"a_b_c_A": [5.19, 5.048, 5.091]}, "gap_eV": {"r²SCAN+rVV10": 4.11, "r²SCAN": 4.15, "PBEsol": 3.65, "LDA": 3.69, "HSE06": 5.22}, "last_filled_and_first_empty_levels'_shifts_from_the_polar_phase_eV": {"HSE06": [-0.07, 0.2]}, "lowest_sites_found": [{"what": "anion vacancy", "bonded_sites": ["Ho", "Zr", "Zr"], "nearest_dopant_A": 2.0, "nearest_vacancy_A": 5.3}, {"what": "anion vacancy", "bonded_sites": ["Zr", "Zr", "Zr"], "nearest_dopant_A": 3.6, "nearest_vacancy_A": 5.3}]}, "tetragonal (P4₂/nmc)": {"search": "PET-MAD relaxed 171 starts, of which 171 kept this phase, and r²SCAN+rVV10 refined 18.", "r²SCAN+rVV10": {"a_b_c_A": [5.126, 5.125, 5.156], "volume_per_cation_site_A3": 33.87, "by_element": {"Ho": {"coordination": 7.8, "bond_A": 2.333, "bader_charge_e": 2.23}, "Zr": {"coordination": 6.8, "bond_A": 2.155, "bader_charge_e": 2.69}, "O": {"coordination": 3.5, "bond_A": 2.174, "bader_charge_e": -1.36}}, "rms_shift_from_the_pure_phase_A": 0.21, "share_of_Hf_and_Zr_with_eight_bonds_of_those_that_vacancies_allow": 0.9}, "r²SCAN": {"a_b_c_A": [5.14, 5.139, 5.174]}, "PBEsol": {"a_b_c_A": [5.113, 5.111, 5.139]}, "LDA": {"a_b_c_A": [5.07, 5.066, 5.087]}, "gap_eV": {"r²SCAN+rVV10": 4.42, "r²SCAN": 4.42, "PBEsol": 3.89, "LDA": 3.87, "HSE06": 5.56}, "last_filled_and_first_empty_levels'_shifts_from_the_polar_phase_eV": {"HSE06": [-0.04, 0.57]}, "lowest_sites_found": [{"what": "anion vacancy", "bonded_sites": ["Zr", "Zr", "Zr", "Zr"], "nearest_dopant_A": 4.2, "nearest_vacancy_A": 6.3}, {"what": "anion vacancy", "bonded_sites": ["Zr", "Zr", "Zr", "Zr"], "nearest_dopant_A": 4.2, "nearest_vacancy_A": 6.3}]}, "non-polar orthorhombic (Pbcn)": {"search": "PET-MAD relaxed 387 starts, of which 0 kept this phase, and r²SCAN+rVV10 refined 2.", "not_found": "In r²SCAN+rVV10 it relaxed to a structure nearer to the tetragonal phase. It ended 0.14 Å rms from the pure tetragonal phase, with 0 atoms over 0.7 Å from its sites, and 10% of the way to the antipolar phase. That end lies at -22.1 meV per formula unit from the polar phase."}}, "r²SCAN+rVV10_structure_of_the_polar_phase": {"cell_A": [[10.568, 0.0, 0.0], [0.0, 10.201, 0.0], [0.0, 0.0, 10.304]], "fractional_positions": {"Ho": "0.0095 0.0062 0.0066; 0.2372 0.5102 0.2580; 0.5062 0.5118 0.5035; 0.4876 0.7447 0.7521", "Zr": "0.0192 0.0049 0.5002; 0.0044 0.2343 0.2564; 0.9873 0.2395 0.7528; 0.0146 0.5047 0.9993; 0.0104 0.5053 0.5043; 0.9839 0.7402 0.2507; 0.9829 0.7390 0.7524; 0.2392 0.0031 0.2499; 0.2342 0.0082 0.7509; 0.2661 0.2381 0.9987; 0.2701 0.2405 0.5016; 0.2337 0.5060 0.7530; 0.2618 0.7371 0.9992; 0.2453 0.7402 0.5176; 0.5139 0.0044 0.9970; 0.5290 0.0323 0.5059; 0.4831 0.2411 0.2419; 0.4847 0.2473 0.7525; 0.5182 0.5051 0.9949; 0.4865 0.7392 0.2311; 0.7347 0.0109 0.2482; 0.7360 0.0063 0.7443; 0.7562 0.2335 0.9837; 0.7729 0.2471 0.4934; 0.7254 0.5267 0.2601; 0.7356 0.5075 0.7451; 0.7665 0.7380 0.9927; 0.7637 0.7466 0.5020", "O": "0.1422 0.1422 0.1307; 0.1262 0.1415 0.3802; 0.1372 0.1391 0.6261; 0.1183 0.1455 0.8735; 0.0537 0.4034 0.1749; 0.1763 0.4047 0.4429; 0.0653 0.4050 0.6823; 0.1797 0.4047 0.9317; 0.1255 0.6488 0.1251; 0.1042 0.6429 0.3847; 0.1250 0.6365 0.6321; 0.1151 0.6384 0.8760; 0.0689 0.9095 0.1954; 0.1914 0.9079 0.4272; 0.0739 0.8974 0.6678; 0.1823 0.8981 0.9168; 0.3869 0.1013 0.1234; 0.3790 0.0912 0.3754; 0.3907 0.1173 0.6250; 0.3662 0.1026 0.8741; 0.3272 0.3366 0.1675; 0.4212 0.3392 0.4086; 0.3189 0.3428 0.6763; 0.4327 0.3380 0.9271; 0.3910 0.6018 0.1252; 0.3691 0.6620 0.3821; 0.3643 0.6079 0.6308; 0.3631 0.5997 0.8822; 0.3190 0.8391 0.1789; 0.3269 0.8608 0.6555; 0.4290 0.8384 0.9425; 0.6355 0.1373 0.1181; 0.6262 0.1519 0.3704; 0.6396 0.1531 0.6202; 0.6140 0.1380 0.8688; 0.5964 0.3957 0.1675; 0.6855 0.4081 0.4197; 0.5691 0.4093 0.6864; 0.6818 0.4010 0.9208; 0.6306 0.6453 0.1216; 0.6171 0.6527 0.3656; 0.6408 0.6437 0.6223; 0.6227 0.6335 0.8783; 0.5692 0.9096 0.1761; 0.6655 0.9062 0.4178; 0.5772 0.9185 0.6618; 0.6774 0.9010 0.9160; 0.8751 0.1490 0.1327; 0.8732 0.1033 0.3756; 0.8896 0.1069 0.6240; 0.8593 0.1070 0.8710; 0.9280 0.3477 0.4082; 0.8229 0.3447 0.6670; 0.9258 0.3394 0.9301; 0.8748 0.5988 0.1287; 0.8614 0.6126 0.3795; 0.8833 0.6089 0.6261; 0.8668 0.5990 0.8748; 0.8235 0.8525 0.1657; 0.9279 0.8454 0.4261; 0.8217 0.8445 0.6726; 0.9257 0.8316 0.9200"}}, "notes_on_the_results": {"doubts": ["Of two searches for the stress-free polar phase, before any neutral vacancy was added, the less distorted cell was kept, which lay 14% of the way to another phase or variant. The other, at 28%, was 19 meV per formula unit lower in r²SCAN+rVV10."]}, "run_times": ["one phase's search with PET-MAD, and its r²SCAN+rVV10 relaxations in our DFT code, 20 runs (94 atoms): 742 to 7,254 s each on 8 vCPUs (AMD EPYC 9755, Intel Xeon, Intel Xeon 6975P-C).", "tighter r²SCAN+rVV10 relaxations of the phases in our DFT code, 12 runs (94 atoms): 49 to 133 s each on 8 vCPUs (AMD EPYC 9755).", "r²SCAN+rVV10 single points in our DFT code, with a search for lower electronic states and Bader charges (94 atoms): 1,006 s on 8 vCPUs (AMD EPYC 9755).", "the phases, bands and saddle relaxed again in r²SCAN, in our DFT code, with steps from PET-MAD (94 atoms): 223 s on 8 vCPUs (AMD EPYC 9755).", "tighter r²SCAN relaxations of the phases in our DFT code (94 atoms): 198 s on 8 vCPUs (AMD EPYC 9755).", "r²SCAN single points in our DFT code, with a search for lower electronic states (94 atoms): 360 s on 8 vCPUs (AMD EPYC 9755).", "the phases, bands and saddle relaxed again in PBEsol, in our DFT code, with steps from PET-MAD (94 atoms): 162 s on 8 vCPUs (AMD EPYC 9755).", "tighter PBEsol relaxations of the phases in our DFT code (94 atoms): 165 s on 8 vCPUs (AMD EPYC 9755).", "PBEsol single points in our DFT code, with a search for lower electronic states (94 atoms): 214 s on 8 vCPUs (AMD EPYC 9755).", "the phases, bands and saddle relaxed again in LDA, in our DFT code, with steps from PET-MAD (94 atoms): 267 s on 8 vCPUs (Intel Xeon Platinum 8488C).", "tighter LDA relaxations of the phases in our DFT code (94 atoms): 127 s on 8 vCPUs (AMD EPYC 9755).", "LDA single points in our DFT code, with a search for lower electronic states (94 atoms): 221 s on 8 vCPUs (AMD EPYC 9755).", "HSE06 single points in our DFT code, with a search for lower electronic states (94 atoms): 39 s on one H100.", "r²SCAN+rVV10 single points in our DFT code, with a search for lower electronic states, 2 runs (94 atoms): 199 to 266 s each on 8 vCPUs (AMD EPYC 9755)."]}